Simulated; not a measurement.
{"material": "amorphous SiO₂/largely crystalline HfO₂ with an oxide layer of 75% Ge and 25% Sr", "family": "dipole layers between amorphous silica and largely crystalline hafnia", "design": {"dopant": "Ge", "codopant": "Sr", "share": 25}, "added_cations_1e14_per_cm2": {"Ge": 5.44, "Sr": 1.81}, "method": "Learned potentials made this structure. NEP89 quenched the two films, and PET-MAD relaxed them, and then, with every mass set to 25 u, melted the middle of the stack at 5000 K, held it at 3200 K for 4.5 ps, cooled it to 1400 K in 9 ps and then to 100 K, and relaxed it. r²SCAN at 500 eV (PAW, Γ point, dipole correction) then relaxed it for up to 12 steps, towards 0.12 eV/Å. Atoms tagged 0 stayed where the potentials put them, and those tagged 2 moved as one body. The undoped stacks' and crystalline oxides' values were calculated beforehand in the DFT code, with the same PAW files. A threshold shift is the vacuum step of a blank, which is the same stack with a layer of HfO₂, less this stack's.", "check_against_measurements": "This method missed its check: for six elements, differences between mean shifts were 0.32 V off, where 0.25 was allowed and predicting no change gives 0.44. That supports a large change's direction, and not its size. The other quantities are unchecked. No measured shift was compared for Ge. Measured with Sr alone, in other stacks: the most negative of five caps of unknown dose (Kirsch et al., Applied Physics Letters, 2008), whose shifts were 0.25 to 0.6 V in size (Sivasubramani et al., VLSI Symposium 2007).", "limits": "There is no silicon channel, gate metal or fixed charge, and the layer was put at the interface by hand. The potentials have no explicit long-range electrostatics. PET-MAD's energies favour large dipoles more than r²SCAN's do, so it probably exaggerates differences between layers. The slab's free faces can set its gap. The melt's height is fixed by an assumed volume for each oxide, which the added thickness mostly repeats.", "note": "This is one small glass. Its step scatters from glass to glass by 0.6 to 1.2 V, depending on the layer, so only the mean of many is a prediction. A state's shares are as the DFT code divides it among the atoms, and another division would give other shares.", "zero_of_the_shifts": "The blank only adds HfO₂ to HfO₂, which should shift nothing, yet its vacuum step lies 0.26 ± 0.05 V from that of the stack with no layer, for an unknown cause. So the zero of these shifts is unsure by about that much, and those from the blank were mostly more negative than the measured ones.", "threshold_shift_of_all_cells_V": {"mean": -0.5, "standard_error": 0.07, "cells": 128, "mean_from_the_stack_with_no_layer": -0.235}, "r2SCAN": {"vacuum_step_hafnia_less_silica_eV": 0.762, "slab_gap_eV": 3.015, "highest_filled_state_shares": {"O": 0.95, "Si": 0.0, "Hf": 0.05, "Ge": 0.0, "Sr": 0.0}, "lowest_empty_state_shares": {"O": 0.61, "Si": 0.11, "Hf": 0.04, "Ge": 0.23, "Sr": 0.01}, "threshold_shift_V": -2.114, "largest_force_left_eV_per_angstrom": 0.098, "dopants": {"Ge": {"effective_coordination_number": 4.11, "oxygen_bond_angstrom": 1.77, "share_of_its_oxygens_on_Si": 0.15, "share_of_its_oxygens_on_Hf": 0.65}, "Sr": {"effective_coordination_number": 4.27, "oxygen_bond_angstrom": 2.432, "share_of_its_oxygens_on_Si": 0.0, "share_of_its_oxygens_on_Hf": 1.0}}, "Si_O_Si_bridges": 46, "oxygens_on_one_Si": 4, "O_O_bonds": 0}, "structure_from_the_learned_potentials": {"cell_angstrom": [10.5, 10.5, 29.0], "elements": "O O O O Si O O Si O Si O Si O O O O O Si Si O O Si Si Si O Si O O O Si O O O Si Si O O O Si O Si O O Si O Si O O Si O O O O O Si O O O O O O Si O Si Si O O O Si O O Si O O Hf O O O O O Hf O Hf Hf O O O Hf Hf O Hf Hf O O Hf Hf O O O O O O O O O Hf O O Hf Hf O O O O O O O Hf O O O Hf Hf Hf O Hf Hf O O O Hf O O O Hf O O O Hf O Hf O Hf O O Ge Sr O Ge O Sr O Ge O Ge O O O Ge O Ge O O O O O", "tags": "1110101011001110101010100111111101010000011100000000000110011100111100011122121222121121222221111111221212212122121121211121112222122112211121221111111111111111111111", "positions_angstrom": [[4.416, 5.379, 12.023], [7.7, 8.391, 9.558], [9.728, 2.596, 11.977], [5.884, 2.443, 5.509], [0.661, 1.891, 11.481], [0.564, 1.267, 5.424], [7.315, 1.683, 12.133], [8.22, 1.629, 8.309], [8.616, 6.002, 9.47], [4.42, 5.08, 10.379], [4.979, 0.571, 7.275], [3.121, 4.092, 7.692], [6.042, 0.339, 13.921], [0.612, 9.405, 9.731], [0.685, 8.087, 11.968], [8.508, 2.124, 5.27], [9.037, 9.441, 11.535], [9.2, 8.319, 5.886], [1.478, 8.208, 9.018], [8.0, 7.351, 5.28], [5.706, 1.154, 9.659], [5.835, 0.018, 8.528], [7.682, 8.62, 11.158], [1.862, 1.843, 8.786], [3.276, 1.653, 5.64], [4.428, 7.741, 9.066], [8.419, 2.135, 9.81], [3.302, 4.877, 9.164], [1.92, 5.729, 11.912], [0.753, 6.622, 11.271], [7.804, 4.279, 11.368], [0.841, 6.831, 9.667], [7.012, 6.582, 7.557], [8.444, 5.741, 11.06], [3.934, 6.487, 6.179], [2.989, 8.241, 9.637], [9.583, 1.3, 7.506], [5.411, 6.386, 5.485], [4.66, 1.943, 6.459], [0.157, 7.94, 5.237], [6.974, 6.236, 5.956], [0.639, 0.33, 12.007], [3.169, 1.814, 9.752], [8.239, 2.695, 11.295], [1.915, 0.639, 7.695], [9.534, 1.0, 5.903], [1.792, 3.168, 7.824], [2.84, 7.321, 5.32], [8.152, 7.243, 8.518], [7.395, 0.229, 8.121], [2.162, 9.77, 5.434], [4.149, 7.168, 7.621], [7.429, 4.682, 5.638], [3.195, 5.057, 6.404], [1.643, 8.293, 5.817], [6.496, 9.614, 11.646], [5.107, 6.525, 9.932], [9.048, 9.944, 5.635], [7.467, 2.858, 7.551], [7.739, 7.064, 11.738], [5.083, 3.583, 10.44], [6.122, 0.571, 12.37], [4.41, 3.12, 7.548], [1.981, 0.748, 6.049], [4.604, 2.023, 10.447], [0.659, 1.851, 9.861], [5.338, 9.064, 8.96], [1.69, 2.836, 12.22], [7.337, 3.072, 5.943], [9.196, 7.953, 7.489], [1.437, 8.235, 7.414], [0.138, 9.464, 11.289], [2.347, 1.32, 18.329], [7.199, 5.569, 19.321], [2.214, 0.498, 23.335], [0.462, 6.896, 23.759], [1.656, 6.572, 16.615], [2.218, 9.744, 21.751], [9.273, 0.83, 18.019], [5.715, 9.752, 21.747], [9.213, 0.499, 23.333], [5.715, 7.224, 21.948], [0.407, 2.016, 18.182], [5.714, 0.501, 23.331], [2.617, 4.631, 14.294], [7.492, 3.217, 20.193], [5.714, 1.974, 21.941], [7.474, 1.636, 17.383], [7.466, 8.338, 22.231], [7.465, 4.456, 23.704], [5.714, 5.751, 23.336], [0.466, 3.084, 22.233], [3.966, 4.455, 23.708], [0.569, 8.597, 20.087], [5.68, 4.121, 19.465], [9.174, 10.019, 19.537], [2.878, 7.369, 13.969], [0.655, 0.997, 16.288], [0.465, 0.635, 19.772], [9.56, 6.022, 18.392], [0.465, 4.454, 23.704], [9.215, 7.22, 21.938], [1.721, 9.148, 17.844], [7.468, 6.898, 23.758], [4.306, 0.229, 18.797], [7.465, 3.088, 22.23], [2.215, 7.217, 21.945], [3.293, 10.491, 16.039], [3.963, 8.336, 22.235], [7.823, 7.228, 18.388], [7.465, 9.706, 23.706], [0.463, 9.703, 23.702], [7.514, 8.392, 20.085], [2.215, 1.967, 21.943], [5.619, 0.745, 16.695], [3.842, 8.692, 20.161], [3.962, 6.897, 23.763], [0.757, 4.274, 13.396], [9.216, 1.97, 21.943], [10.387, 3.309, 14.694], [3.954, 3.249, 20.186], [2.305, 4.36, 19.573], [3.964, 3.087, 22.233], [0.662, 7.383, 18.408], [0.434, 3.405, 20.018], [2.288, 10.09, 19.616], [2.214, 5.747, 23.336], [5.714, 4.502, 21.749], [3.964, 1.647, 23.759], [3.966, 9.705, 23.708], [3.192, 4.594, 16.592], [7.464, 1.648, 23.756], [9.212, 9.747, 21.748], [7.201, 0.262, 19.231], [5.674, 9.473, 19.572], [9.216, 4.497, 21.747], [0.464, 1.645, 23.762], [1.656, 6.175, 19.518], [9.018, 4.395, 19.612], [0.256, 6.134, 14.254], [9.214, 5.75, 23.33], [6.123, 2.984, 18.017], [0.466, 8.333, 22.23], [2.217, 4.496, 21.752], [9.986, 5.625, 11.643], [6.221, 10.103, 15.486], [9.352, 1.069, 14.602], [3.821, 2.77, 16.481], [5.665, 7.208, 16.375], [5.85, 8.049, 17.999], [8.871, 4.65, 16.005], [3.996, 5.002, 18.397], [1.388, 7.237, 15.01], [0.899, 8.93, 15.154], [3.227, 5.865, 13.18], [1.604, 3.865, 17.697], [9.184, 3.294, 17.989], [5.497, 8.532, 15.248], [1.634, 10.074, 16.304], [7.889, 2.508, 15.716], [3.904, 1.184, 17.258], [7.838, 10.24, 16.038], [4.58, 5.97, 15.884], [7.317, 6.586, 16.49], [9.357, 8.548, 18.139], [4.727, 1.284, 11.895]]}, "structure_after_r2SCAN": {"cell_angstrom": [10.5, 10.5, 29.0], "elements": "O O O O Si O O Si O Si O Si O O O O O Si Si O O Si Si Si O Si O O O Si O O O Si Si O O O Si O Si O O Si O Si O O Si O O O O O Si O O O O O O Si O Si Si O O O Si O O Si O O Hf O O O O O Hf O Hf Hf O O O Hf Hf O Hf Hf O O Hf Hf O O O O O O O O O Hf O O Hf Hf O O O O O O O Hf O O O Hf Hf Hf O Hf Hf O O O Hf O O O Hf O O O Hf O Hf O Hf O O Ge Sr O Ge O Sr O Ge O Ge O O O Ge O Ge O O O O O", "tags": "1110101011001110101010100111111101010000011100000000000110011100111100011122121222121121222221111111221212212122121121211121112222122112211121221111111111111111111111", "positions_angstrom": [[4.457, 5.34, 12.029], [7.709, 8.387, 9.557], [9.703, 2.515, 11.957], [5.884, 2.443, 5.509], [0.642, 1.859, 11.449], [0.564, 1.267, 5.424], [7.256, 1.682, 12.128], [8.22, 1.629, 8.309], [8.627, 5.998, 9.454], [4.414, 5.065, 10.39], [4.979, 0.571, 7.275], [3.121, 4.092, 7.692], [5.993, 0.236, 13.914], [0.591, 9.38, 9.716], [0.712, 8.06, 11.954], [8.508, 2.124, 5.27], [9.05, 9.417, 11.54], [9.2, 8.319, 5.886], [1.479, 8.196, 9.022], [8.0, 7.351, 5.28], [5.693, 1.146, 9.655], [5.835, 0.018, 8.528], [7.692, 8.603, 11.164], [1.862, 1.843, 8.786], [3.276, 1.653, 5.64], [4.424, 7.744, 9.07], [8.392, 2.122, 9.808], [3.304, 4.868, 9.16], [1.985, 5.702, 11.889], [0.803, 6.586, 11.278], [7.83, 4.264, 11.366], [0.882, 6.806, 9.664], [7.012, 6.582, 7.557], [8.476, 5.724, 11.049], [3.934, 6.487, 6.179], [2.994, 8.276, 9.624], [9.583, 1.3, 7.506], [5.411, 6.386, 5.485], [4.66, 1.943, 6.459], [0.157, 7.94, 5.237], [6.974, 6.236, 5.956], [0.664, 0.302, 11.978], [3.165, 1.802, 9.742], [8.216, 2.666, 11.304], [1.915, 0.639, 7.695], [9.534, 1.0, 5.903], [1.792, 3.168, 7.824], [2.84, 7.321, 5.32], [8.152, 7.243, 8.518], [7.395, 0.229, 8.121], [2.162, 9.77, 5.434], [4.149, 7.168, 7.621], [7.429, 4.682, 5.638], [3.195, 5.057, 6.404], [1.643, 8.293, 5.817], [6.504, 9.605, 11.618], [5.082, 6.523, 9.937], [9.048, 9.944, 5.635], [7.467, 2.858, 7.551], [7.762, 7.042, 11.727], [5.074, 3.562, 10.419], [6.09, 0.539, 12.382], [4.41, 3.12, 7.548], [1.981, 0.748, 6.049], [4.594, 2.005, 10.456], [0.635, 1.817, 9.824], [5.352, 9.053, 8.93], [1.688, 2.836, 12.109], [7.337, 3.072, 5.943], [9.196, 7.953, 7.489], [1.437, 8.235, 7.414], [0.15, 9.43, 11.287], [2.365, 1.1, 18.313], [7.208, 5.32, 19.28], [2.222, 0.237, 23.308], [0.47, 6.635, 23.732], [1.664, 6.389, 16.591], [2.225, 9.483, 21.724], [9.314, 0.582, 18.006], [5.723, 9.491, 21.72], [9.221, 0.238, 23.306], [5.722, 6.964, 21.921], [0.423, 1.794, 18.21], [5.722, 0.24, 23.304], [2.656, 4.494, 14.267], [7.506, 2.97, 20.162], [5.722, 1.714, 21.914], [7.514, 1.414, 17.397], [7.473, 8.077, 22.204], [7.473, 4.195, 23.677], [5.722, 5.49, 23.309], [0.474, 2.823, 22.206], [3.973, 4.194, 23.681], [0.559, 8.358, 20.06], [5.694, 3.873, 19.456], [9.206, 9.763, 19.521], [2.906, 7.27, 13.987], [0.684, 0.838, 16.279], [0.487, 0.4, 19.777], [9.572, 5.79, 18.39], [0.472, 4.193, 23.677], [9.223, 6.959, 21.911], [1.719, 8.944, 17.832], [7.475, 6.637, 23.731], [4.333, 0.028, 18.809], [7.473, 2.827, 22.203], [2.222, 6.956, 21.918], [3.32, 10.299, 16.041], [3.971, 8.075, 22.208], [7.829, 6.988, 18.358], [7.473, 9.445, 23.679], [0.471, 9.443, 23.675], [7.511, 8.137, 20.046], [2.222, 1.706, 21.916], [5.657, 0.518, 16.694], [3.858, 8.454, 20.122], [3.97, 6.636, 23.736], [0.798, 4.202, 13.4], [9.223, 1.709, 21.916], [10.388, 3.186, 14.614], [3.96, 3.01, 20.151], [2.318, 4.14, 19.562], [3.972, 2.826, 22.206], [0.669, 7.154, 18.395], [0.449, 3.174, 19.986], [2.323, 9.871, 19.61], [2.222, 5.486, 23.309], [5.722, 4.242, 21.722], [3.972, 1.386, 23.732], [3.974, 9.444, 23.681], [3.223, 4.377, 16.596], [7.471, 1.388, 23.73], [9.22, 9.487, 21.721], [7.229, 0.016, 19.195], [5.688, 9.235, 19.549], [9.223, 4.236, 21.72], [0.472, 1.384, 23.735], [1.699, 5.958, 19.48], [9.015, 4.161, 19.605], [0.298, 6.052, 14.198], [9.222, 5.489, 23.303], [6.129, 2.745, 17.998], [0.473, 8.072, 22.203], [2.224, 4.235, 21.725], [10.018, 5.602, 11.611], [6.243, 9.924, 15.446], [9.427, 0.878, 14.622], [3.858, 2.56, 16.456], [5.69, 7.017, 16.311], [5.863, 7.84, 17.933], [8.857, 4.423, 16.024], [4.024, 4.778, 18.37], [1.419, 7.12, 15.02], [0.912, 8.798, 15.142], [3.272, 5.773, 13.213], [1.626, 3.657, 17.67], [9.182, 3.053, 17.984], [5.57, 8.336, 15.161], [1.659, 9.912, 16.321], [7.929, 2.28, 15.715], [3.945, 0.984, 17.263], [7.877, 10.033, 15.943], [4.582, 5.795, 15.82], [7.332, 6.365, 16.442], [9.358, 8.308, 18.1], [4.698, 1.248, 11.888]]}, "run_times": ["melt and quench of 2 cells with the learned potential PET-MAD, 64 runs (166 atoms): 2,012 to 7,295 s each on 4 vCPUs (AMD EPYC, Intel Xeon).", "r²SCAN relaxation, 128 runs (166 atoms): 103 to 1,021 s each on 16 vCPUs (AMD EPYC, Intel Xeon).", "HSE06 single point, 4 runs (166 atoms): 735 to 802 s each on 16 vCPUs (AMD EPYC, Intel Xeon)."]}